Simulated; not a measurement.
{"formula": "LiCaVF6", "space_group": "P312", "property": "phonon spectrum", "method": {"name": "harmonic phonons by finite displacements in r²SCAN+U", "program": "The DFT code for the forces and phonopy 4.13 for the interpolation, with our own scripts for the force constants and sums", "known_error": "In our tests of r²SCAN on magnetic insulators, mostly with a U, the highest optical frequency at Γ, without any longitudinal shift, was typically 1% from the measured one and at worst 35% (17 crystals), and the entropy, which lacks the spins' part, up to 22% too low (4)."}, "notes": ["The force constants are from frozen waves at 4 distinct wavevectors, on a superlattice that is at least 9 Å across.", "The LO–TO splitting is from Born charges and ε∞ found by perturbation theory with PBEsol+U, on the crystal as relaxed in PBEsol+U, with a U of 2.4 eV on V, so the longitudinal modes and the highest frequency are less sure than the rest.", "The optical frequencies at Γ are without the shift of the longitudinal modes.", "On a superlattice under 10 Å across the displacements may be off by 5% or more, since it has few of the long waves on which they rest.", "The sums over the modes are given whether or not the crystal survives to each temperature, and leave out anharmonicity, thermal expansion and the spins' part.", "An instability between the calculated wavevectors could be missed, as could a weak one to a uniform strain.", "The Debye temperature is that of a Debye spectrum with the same mean frequency, and can lie far from the usual one, which rests on the sound waves.", "The dispersion's lines are in the reciprocal axes of the conventional cell, and run from Γ up to the wave that doubles the primitive cell. A point with * is interpolated, which is least sure for the lowest branches, and can make a real mode imaginary. At ζ = 0 the longitudinal modes have their shift for that direction. On a superlattice under 10 Å across, a low mode with * can be off by half or more, as one was in our test of HfVGe.", "The remaining notes are on the crystal's structure and ground state.", "In our tests on five chlorides and bromides, the gap in r²SCAN with a U was up to 1.5 eV too narrow. We have tested no fluoride, whose gap may be several eV too narrow.", "r²SCAN+U can choose the wrong magnetic order, or give one to a crystal that really has none."], "caution": "The crystal's structure or ground state is in some doubt; see the notes after the results.", "structure": {"cell": {"a": 5.126, "c": 4.901}, "sites": [["Li", "1a", 0, 0, 0], ["Ca", "1d", "1/3", "2/3", 0.5], ["V", "1e", "2/3", "1/3", 0], ["F", "6l", 0.3447, 0.026, 0.7794]], "relaxed_in": "r²SCAN+U (U = 1 eV on V)", "starting_structure": "a calculated one from the Alexandria database"}, "values": {"has_imaginary_modes": false, "highest_frequency_cm-1": 624, "optical_frequencies_at_gamma_cm-1": [130, 137, 137, 169, 169, 203, 241, 241, 255, 272, 272, 278, 308, 308, 324, 334, 347, 347, 404, 404, 500, 501, 501, 543], "highest_longitudinal_frequency_at_gamma_cm-1": 624, "frequencies_at_zone_boundary_cm-1": {"L": [64, 92, 114, 118, 132, 149, 176, 184, 186, 199, 245, 245, 251, 279, 287, 299, 313, 328, 346, 371, 379, 413, 458, 505, 527, 530, 555], "M": [71, 92, 104, 139, 155, 169, 177, 180, 191, 227, 235, 243, 251, 261, 264, 295, 296, 325, 350, 377, 379, 393, 444, 482, 522, 561, 600], "A": [91, 91, 119, 126, 126, 173, 173, 216, 216, 221, 221, 237, 255, 262, 262, 307, 308, 308, 362, 362, 369, 405, 405, 497, 497, 554, 619]}, "dispersion_cm-1": {"(ζ, 0, 0)": {"ζ = 0": [0, 0, 0, 130, 137, 139, 169, 184, 203, 241, 241, 255, 272, 278, 290, 308, 320, 324, 334, 347, 350, 404, 446, 500, 501, 543, 620], "ζ = 1/4*": [44, 72, 102, 116, 140, 141, 178, 194, 207, 215, 232, 259, 264, 269, 271, 298, 310, 326, 338, 361, 370, 403, 447, 490, 512, 549, 612], "ζ = 1/2": [71, 92, 104, 139, 155, 169, 177, 180, 191, 227, 235, 243, 251, 261, 264, 295, 296, 325, 350, 377, 379, 393, 444, 482, 522, 561, 600]}, "(ζ, ζ, 0)": {"ζ = 0": [0, 0, 0, 130, 137, 139, 169, 184, 203, 241, 241, 255, 272, 278, 290, 308, 320, 324, 334, 347, 350, 404, 446, 500, 501, 543, 620], "ζ = 1/3*": [87, 99, 118, 119, 134, 142, 191, 205, 219, 220, 233, 244, 251, 254, 260, 282, 302, 330, 357, 382, 388, 392, 404, 480, 551, 563, 587], "ζ = 1/2": [71, 92, 104, 139, 155, 169, 177, 180, 191, 227, 235, 243, 251, 261, 264, 295, 296, 325, 350, 377, 379, 393, 444, 482, 522, 561, 600]}, "(0, 0, ζ)": {"ζ = 0": [0, 0, 0, 137, 137, 151, 169, 169, 205, 241, 241, 255, 272, 272, 302, 308, 308, 334, 347, 347, 354, 404, 404, 501, 501, 543, 624], "ζ = 1/4*": [57, 67, 85, 129, 135, 154, 175, 184, 212, 234, 237, 246, 253, 268, 301, 305, 305, 312, 355, 356, 366, 402, 407, 496, 502, 548, 622], "ζ = 1/2": [91, 91, 119, 126, 126, 173, 173, 216, 216, 221, 221, 237, 255, 262, 262, 307, 308, 308, 362, 362, 369, 405, 405, 497, 497, 554, 619]}}, "density_of_states": {"bin_width_cm-1": 40, "percent_of_modes": [0, 3, 9, 9, 10, 9, 13, 10, 7, 8, 6, 1, 5, 6, 2, 1]}, "mean_frequency_cm-1": 287, "mean_frequency_by_element_cm-1": {"Li": 346, "Ca": 223, "V": 327, "F": 281}, "debye_temperature_of_the_mean_frequency_K": 551, "widest_gap_cm-1": 20, "branch_groups": [{"branches": 23, "range_cm-1": [0, 460], "kinetic_energy_percent": {"F": 67, "Ca": 13, "Li": 12}}, {"branches": 4, "range_cm-1": [480, 624], "kinetic_energy_percent": {"F": 62, "V": 30}}], "zero_point_energy_meV_per_atom": 53.4, "vibrational_free_energy_meV_per_atom": {"50 K": 53, "100 K": 52, "200 K": 41, "298 K": 22, "600 K": -76, "1000 K": -263}, "vibrational_entropy_J_per_K_mol_atoms": {"50 K": 1.3, "100 K": 5.5, "200 K": 14.9, "298 K": 22.6, "600 K": 38.4, "1000 K": 50.7}, "isochoric_heat_capacity_J_per_K_mol_atoms": {"50 K": 3.2, "100 K": 9.4, "200 K": 17.5, "298 K": 20.9, "600 K": 23.8, "1000 K": 24.5}, "isochoric_specific_heat_at_298_K_J_per_g_K": 0.886, "mean_on_site_force_constant_N_per_m": {"Li": 53, "Ca": 141, "V": 427, "F": 110}, "rms_displacement_along_one_axis_at_298_K_Å": {"Li": 0.127, "Ca": 0.092, "V": 0.084, "F": 0.116}, "rms_displacement_along_one_axis_at_0_K_Å": {"Li": 0.089, "Ca": 0.049, "V": 0.041, "F": 0.065}, "rms_displacement_by_axis_at_298_K_Å": {"Li": {"c": 0.148, "perpendicular to c": 0.115}, "Ca": {"c": 0.083, "perpendicular to c": 0.096}, "V": {"c": 0.09, "perpendicular to c": 0.081}, "F": {"c": 0.121, "perpendicular to c": 0.113}}}, "ground_state": {"method": "r²SCAN+U", "program": "dft", "energy_above_hull_meV_per_atom": 0, "magnetic_order": "ferromagnetic", "kind_of_order_is_decided_in_this_method": false}, "notes_on_the_results": {"notes": ["The zone's boundary is listed only where a wave doubles the cell. The softest mode there has 43% of its kinetic energy on F, 35% on Ca and 19% on V, and moves the atoms mostly perpendicular to c. Ca moves furthest.", "The forces are those of its calculated ferromagnetic order at 0 K.", "The remaining notes are on the crystal's structure and ground state.", "The magnetic order is undecided, since the lowest states are too close to rank with confidence.", "The gap depends on the order: in r²SCAN+U and on the same k-points, another state, with opposed spins and no net moment, has a gap that is 0.07 eV wider."]}, "run_times": {"this_property": ["r²SCAN+U single point (9 atoms, 288 k-points, spin-polarised): 30 s on 4 vCPUs (Intel Xeon).", "r²SCAN+U single point, 46 runs (spin-polarised): from 14 s (9 atoms, 288 k-points) to 96 s (18 atoms, 144 k-points) on 16 vCPUs, summing to 43 min.", "PBEsol+U single point, 5 runs (9 atoms, spin-polarised): from 7 s (96 k-points) to 23 s (8×8×8 k-mesh) on 4 vCPUs (Intel Xeon), summing to 53 s.", "PBEsol+U search for the lowest filling of the orbitals, 2 runs (9 atoms, 3×3×3 k-mesh, spin-polarised, light settings): 5 to 14 s each on 4 vCPUs (Intel Xeon).", "PBEsol+U relaxation (9 atoms, 96 k-points, spin-polarised, 5 steps): 19 s on 4 vCPUs (Intel Xeon).", "PBEsol+U single point with band energies, 2 runs (9 atoms, 8×8×8 k-mesh, spin-polarised): 27 s (bands at 15 k-points) and 34 s (bands at 81 k-points) on 4 vCPUs (Intel Xeon).", "PBEsol+U DFPT permittivity and Born charges with their ground state (9 atoms, 150 k-points, further k-points of its own for the field's response, spin-polarised): 55 s on 16 vCPUs (Intel Xeon).", "phonopy, phonon spectrum and thermal properties from given force constants (9 atoms): 2 s on 4 vCPUs (AMD EPYC).", "phonopy, phonon density of states from given force constants (9 atoms): 2 s on 4 vCPUs (AMD EPYC).", "phonopy, phonon dispersion from given force constants (9 atoms): 1 s on 4 vCPUs (AMD EPYC).", "Together these used 12 vCPU-hours."]}}